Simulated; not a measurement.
{"formula": "CrB2O6", "space_group": "Ibam", "property": "electronic permittivity and Born charges", "method": {"name": "HSE06 perturbation theory, with the ions held, on the structure from r²SCAN", "program": "dft", "known_error": "In our tests of HSE06 on 19 crystals without moments, the electronic permittivity was typically 2% from the measured one, and at worst 35% too low."}, "notes": ["The indices and the reflectance, at normal incidence, hold well below the gap and above the vibrations, and the polarisability is by Clausius and Mossotti's relation. A single permittivity is a mean over directions, and the single index and the reflectance follow from the mean electronic permittivity. The principal indices are listed lowest first, and the birefringence is their spread.", "Tensors have x along a and y in the plane of a and b, and a Born tensor is that of the atom at its site's listed position, with a row for each direction of the field. An element's sites are numbered in the structure's order.", "The structure's stability wasn't tested in HSE06.", "The remaining notes are on the crystal's structure and ground state.", "The gap in r²SCAN is typically 20 to 30% too narrow, by our tests."], "values": {"electronic_permittivity": 3.8, "refractive_index": 1.95, "principal_refractive_indices": [1.723, 2.003, 2.104], "birefringence": 0.382, "reflectance_below_the_gap": 0.104, "electronic_polarisability_Å3_per_formula_unit": 11.0, "electronic_permittivity_tensor": [[2.97, 0, 0], [0, 4.01, 0], [0, 0, 4.43]], "born_charges_e": [{"site": "Cr", "mean": 3.58, "tensor": [[2.54, 0, 0], [0, 3.46, 0], [0, 0, 4.74]]}, {"site": "B", "mean": 3.52, "tensor": [[2.59, 0.75, 0], [-0.58, 3.94, 0], [0, 0, 4.05]]}, {"site": "O1", "mean": -2.09, "tensor": [[-2.28, 0.94, 0], [1.24, -2.45, 0], [0, 0, -1.54]]}, {"site": "O2", "mean": -1.61, "tensor": [[-0.79, -0.42, 0.33], [-0.5, -1.61, 1.19], [0.74, 1.56, -2.44]]}]}, "structure": {"cell": {"a": 4.385, "b": 10.052, "c": 8.653}, "sites": [["Cr", "4a", 0, 0, 0.25], ["B", "8j", 0.1337, 0.1857, 0], ["O", "8j", 0.1833, 0.7979, 0], ["O", "16k", 0.2172, 0.0936, 0.139]], "relaxed_in": "r²SCAN", "starting_structure": "a calculated one from the Alexandria database"}, "ground_state": {"method": "r²SCAN", "program": "dft", "energy_above_hull_meV_per_atom": 86, "magnetic_order": "none"}, "run_times": {"this_property": ["HSE06 single point (18 atoms, 24 k-points): 8 s on 16 vCPUs (Intel Xeon).", "HSE06 DFPT permittivity and Born charges with their ground state (18 atoms, 24 k-points, further k-points of its own for the field's response): 49 s on 16 vCPUs (Intel Xeon).", "Together these used 15 vCPU-minutes."]}}